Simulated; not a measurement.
{"formula": "Ba2Pd3InGa4", "space_group": "P-4m2", "property": "Bader charges", "method": {"name": "r²SCAN, with Bader's analysis of the density", "program": "our DFT code", "known_error": "In our tests on over 100 crystals, our DFT code's and VASP's mean charges of an element differed by 0.01 e in the median, and by about 0.3 e at most, in perchlorates, where our DFT code's match a calculation with all the electrons."}, "notes": ["Sites are numbered by element in the order of the structure's list, and are given only where an element's atoms differ by 0.05 e or more.", "A Bader charge is not an oxidation state: in a salt it's usually smaller, and in an alloy it also counts how the atoms share the space.", "Our own script averages the atoms' charges, and gives any maximum of the density on a bond between two like atoms of a non-metal or metalloid to those atoms.", "Electrons between the atoms, as in an electride, count as an atom's unless the density has a maximum there."], "values": {"mean_charges_e": {"Ba": 1.25, "Pd": -0.87, "In": -0.04, "Ga": 0.04}, "charges_of_unlike_sites_e": {"Pd1": -0.74, "Pd2": -0.94, "Ga1": 0.23, "Ga2": 0.21, "Ga3": -0.13}, "mean_basin_volumes_Å3": {"Ba": 25.5, "Pd": 24.1, "In": 23.4, "Ga": 19.0}}, "structure": {"cell": {"a": 4.527, "c": 10.873}, "sites": [["Ba", "2g", 0, 0.5, 0.2563], ["Pd", "1a", 0, 0, 0], ["Pd", "2g", 0, 0.5, 0.616], ["In", "1b", 0.5, 0.5, 0], ["Ga", "1c", 0.5, 0.5, 0.5], ["Ga", "1d", 0, 0, 0.5], ["Ga", "2g", 0, 0.5, 0.8605]], "relaxed_in": "r²SCAN", "starting_structure": "a calculated one from the Alexandria database"}, "ground_state": {"method": "r²SCAN", "program": "our DFT code", "energy_above_hull_meV_per_atom": 66, "magnetic_order": "none"}, "run_times": {"this_property": ["Our DFT code, r²SCAN single point with Bader charges (10 atoms, 384 k-points): 43 s on 4 vCPUs (AMD EPYC)."]}}